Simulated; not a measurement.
{"formula": "Tl2SiSe3", "space_group": "P-1", "property": "refractive index and optical absorption", "method": {"name": "r²SCAN+rVV10 by independent particles, moved to HSE06's gap, without excitons, local fields, phonons or spin–orbit coupling", "program": "dft", "known_error": "In our tests on 54 crystals with direct gaps over 1.2 eV, it missed the refractive index measured below the gap by 3% on average, while Abbe numbers were about a quarter too high, and absorption near the edge was often only half the measured."}, "notes": ["If p, d or f levels of Tl form a band edge, spin–orbit coupling mixes them, which can brighten a weak or forbidden transition, though not one that parity forbids, and can shrink the spread between polarisations.", "The onsets share the error of HSE06's gap. In our tests on 150 semiconductors to which it gave 1 to 4 eV, HSE06 missed the measured gap by 0.3 eV on average, and was up to about 1 eV too narrow in ionic ones.", "Coordinates of k are in the reciprocal axes of the conventional cell.", "The remaining notes are on the crystal's structure and ground state.", "The gap in r²SCAN+rVV10 is typically 20 to 30% too narrow, by our tests."], "caution": "Some of these results are doubtful; see the notes after them.", "structure": {"cell": {"a": 6.802, "b": 6.878, "c": 8.693, "alpha": 111.47, "beta": 91.04, "gamma": 112.92}, "sites": [["Tl", "2i", 0.0598, 0.3888, 0.1686], ["Tl", "2i", 0.3216, 0.2461, 0.6048], ["Si", "2i", 0.4537, 0.0681, 0.1814], ["Se", "2i", 0.1145, 0.984, 0.2299], ["Se", "2i", 0.2849, 0.7407, 0.59], ["Se", "2i", 0.4733, 0.7358, 0.9947]], "relaxed_in": "r²SCAN+rVV10", "starting_structure": "a calculated one from the Materials Project"}, "values": {"refractive_index_at_long_wavelengths": 2.77, "electronic_permittivity": 7.7, "refractive_index_at_589_nm": 3.14, "refractive_index_at_589_nm_by_polarisation": {"at 24° from a": 2.99, "at 39° from b": 3.06, "at 27° from c": 3.35}, "birefringence_at_long_wavelengths": 0.23, "birefringence_at_589_nm": 0.361, "abbe_number": null, "onset_of_direct_absorption_at_1_per_μm_eV": 2.4, "onset_above_band_gap_eV": 0.36, "onset_of_direct_absorption_at_10_per_μm_eV": 2.72, "direct_absorption_at_589_nm_per_μm": 0, "efficiency_of_an_ideal_solar_cell_0.5_μm_thick_by_direct_absorption_percent": 13.0}, "ground_state": {"method": "r²SCAN+rVV10", "program": "dft", "energy_above_hull_meV_per_atom": 0, "magnetic_order": "none"}, "notes_on_the_results": {"notes": ["Every transition is moved up by 0.32 eV, which makes the least direct gap 2.21 eV, as in HSE06. The band gap in HSE06 is 2.04 eV, and without phonons nothing is absorbed between the two.", "The transition across r²SCAN+rVV10's least direct gap, at the zone-boundary point k = (0.5, −0.5, 0), is weak: its Kane energy 2|p|²/m is 0.17 eV, as a mean over polarisations. The first transition at that point whose mean Kane energy is 1 eV or more lies 1.20 eV higher.", "Some polarisation reaches 1 per μm at 2.35 eV, and at 2.48 eV all of them do, a spread of 0.14 eV. The first polarisation lies at 36° from b and the last at 28° from a, 89° apart.", "Up to 9 eV, the mean ε₂, smoothed, has a peak of 11 at 4.1 eV.", "The mean index rises by 0.4779 from 656 to 486 nm, for an Abbe number of 4.5, which doesn't count, since the crystal absorbs at or near those wavelengths.", "Sunlight (AM1.5G) offers 13.7 mA/cm² above the band gap of 2.04 eV, of which a film 500 nm thick on a mirror, with no reflection at its front, absorbs 8.1 by direct transitions. With only the radiative loss of a perfect absorber with that gap, a film's efficiency would be 13.0%.", "Spin–orbit coupling, which is left out, narrows the least direct gap by 0.16 eV, and may move the onsets by as much. The absorption at 589 nm could then be much stronger."]}, "run_times": {"this_property": ["HSE06 single point with band energies (12 atoms, 36 k-points, bands at 11 k-points): 70 s on 16 vCPUs (Intel Xeon).", "r²SCAN+rVV10 single point with independent-particle optics (12 atoms, 48 k-points, 61 empty bands): 27 min on 4 vCPUs (AMD EPYC).", "r²SCAN+rVV10 single point with independent-particle optics (12 atoms, 48 k-points, 1 k-point for the optics, 23 empty bands): 21 s on 16 vCPUs (AMD EPYC).", "Together these used 2.2 vCPU-hours."]}}